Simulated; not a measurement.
{"formula": "Ti3TaC4", "space_group": "Pm-3m", "property": "optical response and colour of a metal", "method": {"name": "r²SCAN", "program": "dft", "known_error": "In our tests on 21 metals, its reflectance near 633 nm missed the measured one by 4 percentage points in the median, but by 19 to 28 in copper, TiN and AuAl₂, and in an earlier test by 38 in VN."}, "notes": ["The spectrum is that of independent particles, without local fields or spin–orbit coupling. The free electrons' damping isn't calculated, but taken as 0.1 eV. The transitions between bands are smeared by 0.1 eV, and their lifetimes, which would smooth peaks and dips, are left out.", "A reflectance is a flat surface's at normal incidence, and the colour is that of its mirror reflection in daylight. They and ε are means over polarisations. The film is free-standing and has that mean ε, and the sunlight is AM1.5G. The sphere is far smaller than the wavelength, and a value for a range is a mean over photon energy.", "The lowest plasmon is taken as the first energy at which ε₁ rises through zero with an ε₂ under 2, or under 5 if that zero is sharp. The strongest peak of energy loss can lie far higher. Over 8 eV ε₁ often grazes zero, so the plasmon can be many eV wide, and another zero could have counted. Its energy hasn't been tested against measurement."], "values": {"unscreened_plasma_energy_of_free_electrons_eV": 5.26, "lowest_plasmon_eV": 23.19, "interband_onset_eV": null, "reflectance_percent": {"450 nm": 45, "550 nm": 43, "633 nm": 40, "650 nm": 39}, "permittivity_at_633_nm": {"ε1": 11, "ε2": 12}, "interband_ε2": {"0.5 eV": 10, "0.75 eV": 7.3, "1 eV": 7.5, "1.25 eV": 7.8, "1.5 eV": 8.3, "2 eV": 12, "3 eV": 18, "5 eV": 11}, "colour_CIELAB": {"L*": 71, "a*": -1, "b*": -3, "C*": 3}, "sunlight_absorbed_by_an_opaque_piece_percent": 52, "daylight_through_a_10_nm_film_percent": 29, "absorption_of_a_small_sphere_in_water_um2_per_um3": {"400 to 700 nm": 9.0, "700 to 1350 nm": 9.5}, "mean_interband_ε2_from_800_to_2500_nm": 7.8}, "structure": {"cell": {"a": 4.366}, "sites": [["Ti", "3c", 0, 0.5, 0.5], ["Ta", "1a", 0, 0, 0], ["C", "1b", 0.5, 0.5, 0.5], ["C", "3d", 0.5, 0, 0]], "relaxed_in": "r²SCAN", "starting_structure": "a calculated one, made by putting other elements into a structure from the Materials Project or the Crystallography Open Database and relaxing it with the learned potential PET-OMat"}, "ground_state": {"method": "r²SCAN", "program": "dft", "energy_above_hull_meV_per_atom": 0, "magnetic_order": "none"}, "notes_on_the_results": {"notes": ["The mean ε₁ first rises through zero at 1.25 eV, but with an ε₂ of 9.2 that is too damped to count as a plasmon. The lowest zero that is sharp, or has little loss, is the plasmon at 23.19 eV.", "Up to 8 eV, the mean ε₂ of the transitions between bands has local peaks of 22 at 3.2 eV and 9.8 at 7.6 eV. It is already over 1 at 0.3 eV, the lowest energy that is looked at, so no onset is given. A clear window, in which it stays under 1 just above the plasmon, is looked for only where the plasmon lies under 5 eV.", "Between 0.5 and 5 eV, a small sphere of it in water absorbs with its most prominent peak at 1.19 eV, where its cross-section for each volume is 13 μm² per μm³ and ε is −1.9 + 9.4i. By 5 eV that cross-section has risen further, to 42. The sphere's plasmon needs ε₁ near −3.5 and a small ε₂."]}, "run_times": {"this_property": ["r²SCAN single point with independent-particle optics (8 atoms, 686 k-points, 49 empty bands): 2.5 min on 4 vCPUs (AMD EPYC)."]}}